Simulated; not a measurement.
{"formula": "C10H12N4OS", "space_group": "P-1", "property": "orbital make-up of the electronic states", "method": {"name": "r²SCAN+rVV10, with Löwdin's projections of the states", "program": "our DFT code", "known_error": "In our tests on 61 crystals, our DFT code and VASP agreed within 0.05 eV on a centre and 1 point on a share nine times in ten, but another choice of orbitals often changes a share by 10 to 60% of itself, and typically moves a centre by 0.1 eV, or by 0.3 for an early metal's d and 0.7 for a metal's p."}, "notes": ["Our DFT code projects the states on free atoms' orbitals, made orthogonal by Löwdin's method, and our own script averages over energy, so counts and shares are approximate.", "A shell's centre is the mean energy of the middle 80% of its filled states, over all its element's atoms, and its marks are the means around their 10% and 90% points. Its count includes its share of the bonds, so a formally empty shell has one too.", "Energies are from the valence-band top, and states are counted down to −12 eV. A shell may have gaps between its marks, so its centre is a mean and needn't be a level. Weight in a distant band can pull a mark far out, and the centre too.", "The shares of the highest filled and the lowest empty state are means over any states that are degenerate with them. Those within 0.3 eV can differ, since a flatter band nearby can outweigh that state.", "The rest of the states lies in shells that aren't named, such as most elements' outer s, or in no orbital, as between the atoms.", "The remaining notes are on the crystal's structure and ground state.", "In a crystal of molecules, the gap in r²SCAN+rVV10 was typically 35 to 45% narrower than by G₀W₀ in our tests."], "caution": "Some of these results are doubtful; see the notes after them.", "values": {"filled_shells": {"C 2p": {"electrons_per_atom": 2.7, "centre_eV": -5.3, "lower_mark_eV": -9.6, "upper_mark_eV": -1.5}, "H 1s": {"electrons_per_atom": 0.6, "centre_eV": -6.1, "lower_mark_eV": -10.0, "upper_mark_eV": -3.0}, "O 2p": {"electrons_per_atom": 4.2, "centre_eV": -5.08, "lower_mark_eV": -9.2, "upper_mark_eV": -1.5}, "N 2p": {"electrons_per_atom": 3.4, "centre_eV": -5.73, "lower_mark_eV": -10.4, "upper_mark_eV": -1.5}, "S 3p": {"electrons_per_atom": 4.4, "centre_eV": -1.51, "lower_mark_eV": -5.2, "upper_mark_eV": -0.2}}, "shares_within_0.3_eV_of_the_valence_band_top_percent": {"S 3p": 54, "N 2p": 21, "C 2p": 17, "O 2p": 4, "H 1s": 2, "the rest": 2}, "shares_within_0.3_eV_of_the_conduction_band_bottom_percent": {"C 2p": 85, "N 2p": 4, "H 1s": 2, "the rest": 9}, "shares_of_the_highest_filled_state_percent": {"S 3p": 58, "N 2p": 29, "C 2p": 8, "H 1s": 2, "O 2p": 1, "the rest": 1}, "shares_of_the_lowest_empty_state_percent": {"C 2p": 85, "N 2p": 5, "H 1s": 2, "the rest": 8}}, "structure": {"cell": {"a": 5.895, "b": 6.345, "c": 15.294, "alpha": 89.17, "beta": 83.79, "gamma": 65.69}, "sites": [["C", "2i", 0.0763, 0.1664, 0.1316], ["C", "2i", 0.073, 0.131, 0.8679], ["C", "2i", 0.1162, 0.9435, 0.1058], ["C", "2i", 0.1452, 0.6863, 0.8191], ["C", "2i", 0.1602, 0.7023, 0.3306], ["C", "2i", 0.1586, 0.0167, 0.5923], ["C", "2i", 0.2941, 0.9882, 0.819], ["C", "2i", 0.3508, 0.786, 0.051], ["C", "2i", 0.3326, 0.763, 0.7956], ["C", "2i", 0.4088, 0.5897, 0.2788], ["H", "2i", 0.0452, 0.3047, 0.8871], ["H", "2i", 0.093, 0.2221, 0.3272], ["H", "2i", 0.166, 0.5162, 0.7988], ["H", "2i", 0.2214, 0.2281, 0.1141], ["H", "2i", 0.2591, 0.0831, 0.4053], ["H", "2i", 0.3151, 0.7752, 0.9828], ["H", "2i", 0.3322, 0.2423, 0.5606], ["H", "2i", 0.4205, 0.6101, 0.0752], ["H", "2i", 0.4191, 0.6995, 0.2239], ["H", "2i", 0.4408, 0.0443, 0.7973], ["H", "2i", 0.4452, 0.426, 0.6794], ["H", "2i", 0.4992, 0.8468, 0.0505], ["O", "2i", 0.4395, 0.3696, 0.2488], ["N", "2i", 0.0059, 0.6096, 0.3573], ["N", "2i", 0.0688, 0.9282, 0.3584], ["N", "2i", 0.1904, 0.214, 0.5961], ["N", "2i", 0.2062, 0.0612, 0.3458], ["S", "2i", 0.3429, 0.7604, 0.5424]], "relaxed_in": "r²SCAN+rVV10", "starting_structure": "a measured one from the Crystallography Open Database"}, "ground_state": {"method": "r²SCAN+rVV10", "program": "our DFT code", "energy_above_hull_meV_per_atom": 246, "magnetic_order": "none"}, "notes_on_the_results": {"notes": ["What a shell has below the lowest energy that is counted, as in the 2s bands of N, O and F, is left out, so its count can be short. That limit may run through a band here, so the marks and centres of N 2p may depend on it."]}, "run_times": {"this_property": ["Our DFT code, r²SCAN+rVV10 single point with density of states (56 atoms, 75 k-points, 440-point k-mesh for the density of states): 2.0 min on 16 vCPUs (AMD EPYC)."]}}